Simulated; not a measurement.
{"formula": "K3YF6", "space_group": "P2_1/c", "property": "relaxed structure and ground state", "method": {"name": "LAK", "program": "VASP 6.6.1", "in_general": "The crystal is relaxed with density functional theory in VASP, a plane-wave PAW code, using LAK, a meta-GGA functional, with spin. DFT starts from a learned potential's guess (PET-MAD or PET-OMat) where that lies near the starting structure, and from the starting structure too where the guess goes far. A few collinear magnetic orders are tried wherever a moment survives, and the relaxation keeps the starting symmetry unless such an order lowers it. All this is at 0 K, for perfectly ordered crystals, without zero-point energy, spin–orbit coupling, a Hubbard U or long-range dispersion forces. VASP gives the energies, forces and stresses, and our own optimiser moves the atoms and the cell, with the stress corrected for the finite cutoff."}, "structure": {"cell": {"a": 6.258, "b": 6.552, "c": 10.648, "beta": 123.87}, "sites": [["K", "2a", 0, 0, 0], ["K", "4e", 0.2196, 0.0585, 0.7424], ["Y", "2d", 0.5, 0, 0.5], ["F", "4e", 0.1668, 0.1806, 0.4471], ["F", "4e", 0.2464, 0.7317, 0.4203], ["F", "4e", 0.3999, 0.066, 0.2719]], "relaxed_in": "LAK", "starting_structure": "a calculated one from the Materials Project", "before_relaxation": {"space_group": "P2_1/c", "cell": {"a": 6.282, "b": 6.567, "c": 10.779, "beta": 124.17}, "sites": [["K", "2a", 0, 0, 0], ["K", "4e", 0.2237, 0.0563, 0.7431], ["Y", "2d", 0.5, 0, 0.5], ["F", "4e", 0.1695, 0.1776, 0.4501], ["F", "4e", 0.252, 0.7318, 0.4235], ["F", "4e", 0.3944, 0.0634, 0.2741]]}}, "values": {"volume_Å3_per_atom": 18.12, "density_g_per_cm3": 2.93, "formation_energy_eV_per_atom": -3.659, "band_gap_eV": 7.11, "least_direct_gap_eV": 7.23, "magnetic_order": "none"}, "notes_on_the_results": {"notes": ["Relaxed K₃YF₆: space group P2_1/c, 20 atoms in the primitive cell, 18.12 Å³ per atom, 2.93 g/cm³", "Neighbours: K1 has 6 F (2 at 2.54, 2 at 2.60 and 2 at 2.62 Å) [KF₆ octahedron, angles 81 to 99°]. K2 has 8 F (7 at 2.60 to 3.08 and 1 at 3.46 Å) [1 more F at 3.88 Å]. Y has 6 F (2 at 2.18, 2 at 2.19 and 2 at 2.20 Å) [YF₆ octahedron]. F1 has 1 Y at 2.18 Å and 4 K at 2.54 to 3.08 Å. F2 has 1 Y at 2.20 Å and 4 K (2 at 2.62, 1 at 2.79 and 1 at 3.46 Å). F3 has 1 Y at 2.19 Å and 3 K (2 at 2.60 and 1 at 2.65 Å). The shortest K–K distance is 3.60 Å and K–Y 3.69 Å.", "Formation energy: −3.659 eV per atom, from bcc K (space group Im-3m), hcp Y (space group P6_3/mmc, ferromagnetic in LAK, unlike the real metal) and F₂ molecules.", "Magnetism: no moments survive from a start with parallel spins.", "Band gap (LAK): 7.11 eV, indirect, from the zone-boundary point k = (0.5, 0, 0) to Γ. The least direct gap is 7.23 eV, at Γ. Here k is in the reciprocal axes of the conventional cell."]}, "run_times": {"this_calculation": ["VASP, LAK single point (20 atoms, 18 k-points, spin-polarised, light settings): 11 min on 4 vCPUs (AMD EPYC).", "VASP, LAK single point (20 atoms, 60 k-points): 3.8 min on 16 vCPUs (Intel Xeon).", "The learned potential PET-OMat, finite-difference Hessian to precondition DFT's relaxation (20 atoms): 12 s on 4 vCPUs (AMD EPYC).", "VASP, LAK relaxation (20 atoms, 18 k-points, 3 steps): 5.9 min on 16 vCPUs (AMD EPYC).", "VASP, LAK single point with band energies (20 atoms, 24 k-points, bands at 104 k-points): 9.7 min on 16 vCPUs (Intel Xeon).", "Together these used 5.9 vCPU-hours."]}}